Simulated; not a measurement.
{"formula": "PdS2O5", "space_group": "Cmcm", "property": "relaxed structure and formation energy", "method": {"name": "r²SCAN+rVV10", "program": "dft", "known_error": "On crystals of molecules or chains in our tests, it missed measured formation enthalpies by 0.07 eV per atom and volumes by 3% on average. Its competing phases and elements may have used any of our builds. Put on one zero, their energies agreed within 0.13 meV per atom in nine of ten, but about one magnetic run in fifty ended in another state."}, "notes": ["A learned potential took the relaxation's first steps, and DFT finished it. No distortion of lower symmetry was looked for, except any that an order of spins or orbitals brings, so the crystal may be unstable against one.", "The hull is built from a list of measured and predicted phases of these elements, in the same method. Most of those were relaxed by a learned potential and then loosely by DFT, which in a few left the potential's cell as it was.", "In our tests the cohesive energies of 22 transition metals missed by 0.4 eV per atom on average, and a compound carries its elements' errors in proportion.", "A label such as O1 counts that element's sites, in the structure's order."], "caution": "Some of these results are doubtful; see the notes after them.", "structure": {"cell": {"a": 11.505, "b": 6.302, "c": 6.26}, "sites": [["Pd", "4a", 0, 0, 0], ["S", "8g", 0.1302, 0.3534, 0.25], ["O", "4c", 0, 0.4749, 0.25], ["O", "16h", 0.1263, 0.2174, 0.0525]], "relaxed_in": "r²SCAN+rVV10", "before_relaxation": {"source": "a guess, made by putting other elements into another crystal's structure, and relaxing or resizing it with learned potentials", "space_group": "C2/c", "cell": {"a": 13.063, "b": 6.002, "c": 7.381, "beta": 104.89}, "sites": [["Pd", "4a", 0, 0, 0], ["S", "8f", 0.1185, 0.3532, 0.3034], ["O", "4e", 0, 0.4839, 0.25], ["O", "8f", 0.1155, 0.2095, 0.4692], ["O", "8f", 0.1153, 0.2104, 0.1345]]}}, "values": {"formation_energy_eV_per_atom": -0.97, "energy_above_hull_meV_per_atom": 93, "cohesive_energy_eV_per_atom": 4.08, "band_gap_eV": 0.88, "gap_is_direct": true, "least_direct_gap_eV": 0.88, "density_g_per_cm3": 3.67, "volume_Å3_per_atom": 14.18, "magnetic_order": "none", "dimensions_of_bonding": 1, "is_polar": false, "nearest_neighbours_Å": {"S–O": 1.51, "Pd–O": 2.02}, "neighbours": {"Pd": "4 O at 2.02 Å [PdO₄ square]", "S": "3 O (2 at 1.51 and 1 at 1.68 Å)", "O1": "2 S at 1.68 Å (126° apart)", "O2": "1 S at 1.51 Å and 1 Pd at 2.02 Å (S–O–Pd 123°)"}, "shortest_distances_of_other_pairs_Å": {"Pd–Pd": 3.13}, "lowest_mixture_of_other_formulas": [{"formula": "PdS2O7", "space_group": "P2_1/c", "share_of_atoms": 0.625, "formation_energy_eV_per_atom": -1.141, "structure_is_from": "the Materials Project"}, {"formula": "SO3", "space_group": "P2_1/c", "share_of_atoms": 0.25, "formation_energy_eV_per_atom": -1.164, "structure_is_from": "the Materials Project"}, {"formula": "PdS", "space_group": "P4_2/m", "share_of_atoms": 0.125, "formation_energy_eV_per_atom": -0.469, "structure_is_from": "the Materials Project"}], "energy_above_that_mixture_meV_per_atom": 93}, "notes_on_the_results": {"notes": ["The crystal's relaxation moved far from the starting structure.", "The crystal's relaxation began in space group C2/c with 16 atoms in the primitive cell, and ended within 0.03 Å of the higher symmetry of space group Cmcm.", "Through its 4 O, Pd shares corners with 4 S. Through its 3 O, S shares corners with 2 Pd and 1 S (S–O–S 126°).", "The strongest bonds, judged by their lengths, form chains, and the shortest contact between those is O–O at 2.95 Å.", "The formation energy is relative to fcc Pd (ferromagnetic in r²SCAN+rVV10, unlike the real metal; the moments lower that metal by about 10 meV per Pd atom), orthorhombic S₈ and O₂ molecules.", "No other structure of this formula was found to lie lower.", "No moments survive from a start with parallel spins.", "The band gap is direct, at a point near k = (0, 0.47, 0). The valence bands are as high at a point near k = (0, 0.62, 0), to within 0.01 eV. Here k is in the reciprocal axes of the conventional cell.", "In our tests on compounds of Rh, Ir, Pd, Pt or Au with oxygen or a halogen, so narrow a gap in r²SCAN+rVV10 was typically 45 to 65% narrower than HSE06's, which may itself be too wide."]}, "run_times": {"relaxation_and_ground_state": ["The learned potential PET-MAD, first guess at the structure, which DFT may not use (16 atoms): 17 s on 4 vCPUs (AMD EPYC).", "r²SCAN+rVV10 single point, 2 runs (16 atoms): 8 s (48 k-points, spin-polarised) and 9 s (6×6×6 k-mesh) on 16 vCPUs (AMD EPYC).", "r²SCAN+rVV10 relaxation, 3 runs (16 atoms): from 5 s (180 k-points, 2 steps) to 22 s (48 k-points, 15 steps) on 16 vCPUs (AMD EPYC), summing to 36 s.", "r²SCAN+rVV10 single point with band energies, 2 runs (16 atoms, 5×5×5 k-mesh): 7 s (bands at 28 k-points) and 11 s (bands at 124 k-points) on 16 vCPUs (AMD EPYC).", "r²SCAN+rVV10 single point with band energies (16 atoms, 5×5×5 k-mesh, bands at 10 k-points): 15 s on 4 vCPUs (AMD EPYC).", "Together these used 21 vCPU-minutes."]}}